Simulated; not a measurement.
{"property": "core-level binding energies and their shifts (XPS)", "surface": "amorphous Al₂O₃ with 7.2 OH per nm²", "species": "AlMe3 (trimethylaluminium), adsorbed whole. Its Al is bonded to 1 O of the surface. Within the slab 1 O–H bond opened and 1 O–H bond formed.", "structure_from": "r²SCAN+rVV10 in our DFT code relaxed it, after a search with a learned potential. It's the lowest structure found in which the adsorbate stays whole, but the search also met a lower product of a reaction. In that functional it lies at -1.90 eV from the clean slab and the free adsorbate.", "series": ["Core levels after adsorption of the methylaluminium chlorides on amorphous Al₂O₃ with 7.2 OH per nm², changing the number of Cl", "Core levels after adsorption of compounds of Al on amorphous Al₂O₃ with 7.2 OH per nm², changing the ligands", "Core levels after adsorption of the compounds MMe3 on amorphous Al₂O₃ with 7.2 OH per nm², changing the central atom M", "Core levels after adsorption of AlMe3 on hydroxylated amorphous oxides, changing the oxide", "Core levels after adsorption of AlMe3 on hydroxylated Al₂O₃, changing its form and face", "Core levels after adsorption of AlMe3 on amorphous Al₂O₃, changing how the surface is ended"], "slab": "The slab was cut from a glass that the learned potential PET-MAD-S 1.6 quenched from the melt, and that r²SCAN+rVV10 relaxed to zero stress. Its lower part is held, and carries three split water molecules. That potential placed the water, and annealed the slab, and r²SCAN+rVV10 then chose among several forms. Here its cell has 37 Al, 61 O, 23 H and 3 C in all, on 1.11 nm², which makes 0.90 of the added species per nm². This is one patch of 1.1 nm² of one glass, whose sites differ from each other and from other patches'. The clean face is metastable, as a rearranged form of a slab of 111 atoms lies about 1.0 eV lower in r²SCAN+rVV10.", "definition": "A binding energy is the energy that takes one electron out of that atom's core shell, with the other electrons relaxed and the nuclei held, as in the main line of an X-ray photoelectron spectrum (XPS). It counts from the clean face's vacuum level, with the substrate's own lines held where they are on the clean face, as spectra are aligned in practice. A measured spectrum counts from the sample's Fermi level, and so lies several eV lower, so it's the distances between the lines here, the substrate's included, that compare with one. A shift is this line less the other, so that a positive one is a higher binding energy. Its initial-state part is the change in the depth of the shell's Kohn–Sham level without a hole, and its final-state part is the rest, which is negative where the hole is better screened. Satellites, multiplets and vibrations are left out.", "method": "Plane-wave PAW DFT in VASP 6.6.1, in r²SCAN, HSE06 and PBEsol, all on that one structure, with a cutoff of 450 eV, real-space projectors, Gaussian smearing of 0.05 eV, the Γ point, and the Coulomb kernel cut off across the vacuum. The PAW files are Al_GW, O, H and C. Each energy is the difference of two self-consistent total energies, with and without the hole (ΔSCF). The hole is spherical and has no spin, and the rest of the core is frozen. The runs have no spin. The electron leaves the slab. Our own classical correction turns the thin slab, with a hole in every cell, into a thick solid with one hole. It treats the hole as a charge in a layered dielectric (after Komsa and Pasquarello, Phys. Rev. Lett. 110, 095505, 2013), whose permittivity is the slab's own answer to a field in r²SCAN. With a hole the bands' fillings are held, with few or no empty bands, so VASP's warnings of too few bands and of their order are expected. The energy is minimised until a step gains under 3 meV, or for at most 16 steps (twice, if those still gain over 30), in PBEsol from the ground state's orbitals, and then in each other functional from the last one's. That aims at the state which grows out of the ground state, though where the hole pulls an empty level down, electrons can drift into it. Charges are Bader's, from critic2, and count the hole's own. They're only a rough guide to a shift, since a hole makes its atom's basin swell, and the border between two atoms of one element moves easily. So a species' gain of Bader electrons overstates what the hole draws from the slab, most of all where its atom is bonded to the surface. A bond here is a distance within about 0.4 Å of the sum of two covalent radii.", "scale": "The calculation gives only differences, so each functional is made to match one measured line of each element, which no shift depends on: Al 2p3/2 at 72.7 eV from the Fermi level in aluminium (as given by Preobrajenski et al., 2021), with HSE06 made to match r²SCAN on AlCl3 gas instead; C 1s at 290.84 eV in CH4 gas (as given by Wang and Chong, 2025); O 1s at 539.9 eV in H2O gas (as given by Ozaki et al., 2016). ", "known_errors": "Our lab check was on OH, water and small molecules on oxides, half of them on TiO₂. r²SCAN missed 14 measured shifts between two lines of one element in one sample by 0.30 eV on average, or 11% of their mean size (HSE06 by 0.31 eV and PBEsol by 0.29 eV), and by 1.1 at most, and had the right sign in 14 of the 14 of 0.2 eV or more. It missed 4 distances between lines of unlike elements by 0.34 eV on average, or 0.16% (HSE06 by 0.26 eV and PBEsol by 0.53 eV), and by 0.5 at most. That met our own marks. It had no case like this one, with such a species on this sort of substrate, so these values' errors may be larger. The scale of Al is set in a metallic crystal, and carries over to other materials less well. On such scales r²SCAN's binding energies of gases were off from measurements by -0.1 to +0.1 eV for Sn, -1.2 to -0.3 eV for Ti, -1.1 to -0.3 eV for Cr, +0.3 to +0.4 eV for Fe and +0.2 to +0.9 eV for Co (at most 0.3%), and no other element was tested. A distance between such a line and another element's has that error too, and shifts between like compounds should be surer. On the molecules by which we chose the PAW files, r²SCAN's shifts differed on average from those of all-electron PySCF, whose whole core relaxes, by 0.15 eV for Al (6%; 6 molecules; 0.09 eV in the final-state part alone), 0.05 eV for C (1%; 10 molecules; 0.03 eV in the final-state part alone) and 0.03 eV for O (2%; 8 molecules; 0.05 eV in the final-state part alone). In tests on a few insulators and semiconductors, a line moved by 0.03 eV on average and 0.16 at most with the holes twice as far apart, at the same coverage (21 holes, in PBEsol); by 0.03 eV on average and 0.10 at most with a thicker slab (9 holes, in PBEsol); by 0.01 eV on average and 0.08 at most with a finer k-mesh (15 holes, in PBEsol); by 0.03 eV on average and 0.13 at most with a cutoff of 600 eV and exact projectors (9 holes, in r²SCAN). Between our thin slabs of one compound, the distance of the substrate's own lines from each other varies by up to about 0.4 eV (0.7 in SrTiO₃). No shift of a surface species from a free molecule was checked against measurements, and such a one also has the error of the face's vacuum level. The lines are for this coverage, and include the field of the species in the other cells. In three PBEsol tests outside metals, a quarter of the coverage moved a line by 0.14 to 0.37 eV, or 14 to 27% of the species' change to the vacuum level. A line also depends on its structure: bonds 0.02 Å shorter moved one molecule's Hf 4f by 0.22 eV.", "substrate": {"about": "Its own lines are of a hole on one atom near the clean slab's middle, which is only 5 Å under its outermost atoms, moved by their initial-state shifts to the mean of that element's atoms there.", "binding_energy_eV": {"Al 2p3/2": {"r²SCAN": 79.2, "HSE06": 79.16, "PBEsol": 78.93}, "O 1s": {"r²SCAN": 536.03, "HSE06": 535.99, "PBEsol": 536.04}}, "standard_deviation_of_those_atoms'_levels_in_r²SCAN_eV": {"Al": 0.38, "O": 0.44}, "electronic_permittivity_in_the_slab's_middle_in_r²SCAN": 2.8, "change_of_the_vacuum_level_from_the_clean_face's_in_r²SCAN_eV": 0.69}, "lines": [{"line": "Al 2p3/2", "atom": "Al1", "which_is": "Al in AlMe3, bonded to 3 C, and to O of the surface", "atoms_like_it_with_itself": 1, "bond_lengths_ang": {"C": [1.97, 1.99, 1.99], "surface O": [1.9]}, "height_over_the_clean_face's_outermost_heavy_atom_ang": 1.0, "binding_energy_eV": {"r²SCAN": 77.0, "HSE06": 76.92, "PBEsol": 76.91}, "shifts": [{"from": "the substrate's own line", "eV": {"r²SCAN": -2.2, "HSE06": -2.24, "PBEsol": -2.03}, "initial-state_part_in_r²SCAN_eV": -2.25, "final-state_part_in_r²SCAN_eV": 0.05}, {"from": "free AlMe3's Al bonded to 3 C", "eV": {"r²SCAN": -2.34, "HSE06": -2.38, "PBEsol": -2.41}, "initial-state_part_in_r²SCAN_eV": -1.32, "final-state_part_in_r²SCAN_eV": -1.02}], "in_r²SCAN": {"bader_charge_without_and_with_the_hole_e": [2.33, 2.44], "species'_gain_of_bader_electrons_with_the_hole": 0.15, "correction_for_the_hole's_images_already_included_eV": 3.17}}, {"line": "C 1s", "atom": "C2", "which_is": "C in AlMe3, bonded to 3 H and Al", "atoms_like_it_with_itself": 3, "bond_lengths_ang": {"H": [1.09, 1.1, 1.1], "Al": [1.99]}, "height_over_the_clean_face's_outermost_heavy_atom_ang": 1.7, "binding_energy_eV": {"r²SCAN": 287.87, "HSE06": 287.89, "PBEsol": 287.93}, "shifts": [{"from": "free AlMe3's C bonded to 3 H and Al", "eV": {"r²SCAN": -1.58, "HSE06": -1.59, "PBEsol": -1.61}, "initial-state_part_in_r²SCAN_eV": -0.76, "final-state_part_in_r²SCAN_eV": -0.82}], "in_r²SCAN": {"bader_charge_without_and_with_the_hole_e": [-0.66, -1.34], "species'_gain_of_bader_electrons_with_the_hole": 0.09, "range_of_the_like_atoms'_initial-state_shifts_from_this_one_eV": [-0.29, 0.17], "correction_for_the_hole's_images_already_included_eV": 3.24}}, {"line": "O 1s", "atom": "O3", "which_is": "surface O bonded to H and Al, and to Al of the species", "atoms_like_it_with_itself": 1, "bond_lengths_ang": {"H": [0.96], "Al": [1.8], "species Al": [1.9]}, "height_over_the_clean_face's_outermost_heavy_atom_ang": -0.1, "binding_energy_eV": {"r²SCAN": 537.63, "HSE06": 537.57, "PBEsol": 537.55}, "shifts": [{"from": "the substrate's own line", "eV": {"r²SCAN": 1.6, "HSE06": 1.58, "PBEsol": 1.51}, "initial-state_part_in_r²SCAN_eV": 0.71, "final-state_part_in_r²SCAN_eV": 0.89}], "in_r²SCAN": {"bader_charge_without_and_with_the_hole_e": [-1.53, -0.92], "correction_for_the_hole's_images_already_included_eV": 3.02}}, {"line": "O 1s", "atom": "O4", "which_is": "surface O bonded to H and 2 Al", "atoms_like_it_with_itself": 1, "bond_lengths_ang": {"H": [1.01], "Al": [1.79, 1.8]}, "hydrogen_bonds": ["donated to O, 1.63 Å from the H"], "height_over_the_clean_face's_outermost_heavy_atom_ang": -2.5, "binding_energy_eV": {"r²SCAN": 537.98, "HSE06": 537.96, "PBEsol": 537.88}, "shifts": [{"from": "the substrate's own line", "eV": {"r²SCAN": 1.95, "HSE06": 1.97, "PBEsol": 1.83}, "initial-state_part_in_r²SCAN_eV": 1.39, "final-state_part_in_r²SCAN_eV": 0.56}], "in_r²SCAN": {"bader_charge_without_and_with_the_hole_e": [-1.58, -0.92], "correction_for_the_hole's_images_already_included_eV": 2.72}}, {"line": "O 1s", "atom": "O5", "which_is": "surface O bonded to 3 Al", "atoms_like_it_with_itself": 1, "bond_lengths_ang": {"Al": [1.79, 1.79, 1.94]}, "hydrogen_bonds": ["accepted from O, 1.63 Å from the H"], "height_over_the_clean_face's_outermost_heavy_atom_ang": -2.9, "binding_energy_eV": {"r²SCAN": 535.98, "HSE06": 535.94, "PBEsol": 536.04}, "shifts": [{"from": "the substrate's own line", "eV": {"r²SCAN": -0.05, "HSE06": -0.05, "PBEsol": 0.0}, "initial-state_part_in_r²SCAN_eV": -0.13, "final-state_part_in_r²SCAN_eV": 0.08}], "in_r²SCAN": {"bader_charge_without_and_with_the_hole_e": [-1.63, -0.94], "correction_for_the_hole's_images_already_included_eV": 2.71}}], "agreement_of_the_functionals": {"shifts_whose_sign_they_agree_on": 5, "shifts_whose_sign_they_disagree_on": 0, "other_shifts_within_0.1_eV_of_zero_in_one_or_more": 1, "their_mean_span": "0.10 eV, or 6% of the shifts' mean size"}, "clean_face's_top_atoms'_binding_energies_in_r²SCAN_eV": ["O bonded to H and 2 Al, 1.3 Å deep: 537.32", "O bonded to H and 2 Al, 2.4 Å deep: 537.54", "Al bonded to 5 O, 1.4 Å deep: 79.40", "Al bonded to 5 O, 3.2 Å deep: 79.84", "O bonded to H and Al, 0.0 Å deep: 536.31", "O bonded to H and Al, 0.5 Å deep: 537.19", "O bonded to H and 3 Al, 2.9 Å deep: 537.35", "Al bonded to 6 O, 2.8 Å deep: 79.67", "O bonded to 3 Al, 2.8 Å deep: 535.97", "O bonded to 3 Al, 2.8 Å deep: 536.76", "Al bonded to 4 O, 3.0 Å deep: 79.31", "O bonded to 2 Al, 2.5 Å deep: 535.84"], "structure": {"about": "In Å, with z along the outward normal. The atoms with lines are numbered, and the rest of the species and the slab's nearest atoms follow.", "cell_ang": [[10.363, 0.0, 0.0], [-0.074, 10.699, 0.0], [0.0, 0.0, 25.0]], "atoms": ["Al1 0.00 0.00 0.00", "C2 -0.97 -1.59 0.69", "O3 -1.25 0.97 -1.06", "O4 1.61 2.00 -3.48", "O5 -0.80 1.15 -3.91", "C 0.52 1.39 1.30", "H 0.93 2.29 0.82", "H 1.30 1.03 1.98", "H -0.31 1.72 1.94", "H -2.06 -1.46 0.71", "H -0.68 -1.83 1.71", "H -0.73 -2.49 0.10", "C 1.42 -0.55 -1.29", "H 0.94 -0.94 -2.21", "H 2.10 0.26 -1.57", "H 1.99 -1.37 -0.86", "H -1.24 1.89 -0.78", "H 0.67 1.62 -3.39", "Al -1.63 2.64 -4.45", "Al -0.59 -0.50 -4.57", "Al 1.28 3.68 -3.99", "Al 2.52 0.82 -4.48", "Al -2.16 0.77 -2.59", "H -2.44 -2.87 -0.67", "H 2.66 -1.99 -2.56", "O -1.90 -0.91 -3.30", "O -2.70 2.45 -2.92", "O 2.22 -3.85 -1.61", "O 2.85 -2.33 -3.46", "O -0.42 3.80 -3.72", "O 1.31 -0.26 -5.01", "O -2.91 -3.07 -1.48", "O 3.51 1.88 -5.47", "O -1.61 -0.42 -6.07", "H -0.05 -4.06 -2.18", "O -3.73 -0.14 -1.99", "O 1.50 3.92 -5.72", "O 2.52 4.82 -3.41", "O -1.27 2.83 -6.32", "O 4.09 0.19 -3.79"]}, "run_times": ["the ground state of a slab in VASP, in PBEsol and then r²SCAN and then HSE06, with its answer to a field (124 atoms): 744 s on 16 vCPUs (AMD EPYC).", "a core hole of a slab in VASP, in PBEsol and then r²SCAN and then HSE06, 5 runs (124 atoms): 351 to 752 s each on 16 vCPUs (AMD EPYC, Intel Xeon)."]}